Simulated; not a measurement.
{"formula": "ZrNbAl6", "space_group": "P4/mmm", "property": "relaxed structure and formation energy", "method": {"name": "r²SCAN", "program": "dft", "known_error": "On alloys and other crystals with few anions or none in our tests, it missed measured formation enthalpies by 0.05 eV per atom and volumes by 1.5% on average. Its competing phases and elements may have used any of our builds. Put on one zero, their energies agreed within 0.13 meV per atom in nine of ten, but about one magnetic run in fifty ended in another state."}, "notes": ["A learned potential took the relaxation's first steps, and DFT finished it. No distortion of lower symmetry was looked for, except any that an order of spins or orbitals brings, so the crystal may be unstable against one.", "The hull is built from a list of measured and predicted phases of these elements, in the same method. Most of those were relaxed by a learned potential and then loosely by DFT, which in a few left the potential's cell as it was.", "In our tests the cohesive energies of 22 transition metals missed by 0.4 eV per atom on average, and a compound carries its elements' errors in proportion.", "The states at the Fermi level are averaged over about 0.1 eV.", "A label such as Al1 counts that element's sites, in the structure's order.", "The formation energy is relative to ω-Zr (lower in r²SCAN than its usual form), bcc Nb and fcc Al.", "Our list of phases has no other structure of this formula, so none was compared.", "The relaxed crystal is itself among the listed phases, one from the Materials Project."], "values": {"formation_energy_eV_per_atom": -0.481, "energy_above_hull_meV_per_atom": 22, "cohesive_energy_eV_per_atom": 4.69, "band_gap_eV": 0.0, "states_at_fermi_level_per_eV_per_atom": 0.22, "unenhanced_sommerfeld_coefficient_mJ_per_K2_per_mol_of_atoms": 0.51, "density_g_per_cm3": 4.33, "volume_Å3_per_atom": 16.59, "magnetic_order": "none", "dimensions_of_bonding": 3, "is_polar": false, "nearest_neighbours_Å": {"Al–Al": 2.75, "Nb–Al": 2.75, "Zr–Al": 2.75}, "neighbours": {"Zr": "12 Al (4 at 2.75 and 8 at 2.98 Å) [cuboctahedron]", "Nb": "12 Al (4 at 2.75 and 8 at 2.89 Å) [cuboctahedron]", "Al1": "4 Nb at 2.75 Å and 8 Al at 2.89 Å [cuboctahedron]", "Al2": "4 Zr at 2.75 Å and 8 Al at 2.98 Å [cuboctahedron]", "Al3": "8 Al (4 at 2.75, 2 at 2.89 and 2 at 2.98 Å), 2 Nb at 2.89 Å and 2 Zr at 2.98 Å [cuboctahedron]"}, "shortest_distances_of_other_pairs_Å": {"Zr–Zr": 3.88, "Nb–Nb": 3.88}, "lowest_mixture_of_other_formulas": [{"formula": "NbAl3", "space_group": "I4/mmm", "share_of_atoms": 0.5, "formation_energy_eV_per_atom": -0.481, "structure_is_from": "the Materials Project"}, {"formula": "ZrAl3", "space_group": "I4/mmm", "share_of_atoms": 0.5, "formation_energy_eV_per_atom": -0.525, "structure_is_from": "the Materials Project"}], "energy_above_that_mixture_meV_per_atom": 22}, "structure": {"cell": {"a": 3.883, "c": 8.804}, "sites": [["Zr", "1a", 0, 0, 0], ["Nb", "1d", 0.5, 0.5, 0.5], ["Al", "1b", 0, 0, 0.5], ["Al", "1c", 0.5, 0.5, 0], ["Al", "4i", 0, 0.5, 0.2562]], "relaxed_in": "r²SCAN", "before_relaxation": {"source": "a calculated one from the Materials Project", "space_group": "P4/mmm", "cell": {"a": 3.883, "c": 8.801}, "sites": [["Zr", "1a", 0, 0, 0], ["Nb", "1d", 0.5, 0.5, 0.5], ["Al", "1b", 0, 0, 0.5], ["Al", "1c", 0.5, 0.5, 0], ["Al", "4i", 0, 0.5, 0.256]]}}, "notes_on_the_results": {"notes": ["No lower state came from starting with parallel or opposed spins."]}, "run_times": {"relaxation_and_ground_state": ["The learned potential PET-MAD, first guess at the structure, which DFT may not use (8 atoms): 11 s on 4 vCPUs (Intel Xeon).", "r²SCAN single point, 9 runs: from 4 s (8 atoms, 256 k-points, spin-polarised, light settings) to 14 s (16 atoms, 128 k-points, spin-polarised, light settings) on 4 vCPUs, summing to 75 s.", "r²SCAN relaxation (8 atoms, 294 k-points, 5 steps): 8 s on 4 vCPUs (Intel Xeon 6975P-C).", "r²SCAN single point with band energies (8 atoms, 300 k-points, bands at 160 k-points): 10 s on 4 vCPUs (Intel Xeon Platinum 8488C).", "Together these used 6.9 vCPU-minutes."]}}